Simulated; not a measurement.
{"subject": "A step of wet etching: the Si–O bond of SiF₃–OSiH₃, attacked in water by acetic acid, with 3 further water molecules", "context": "The cluster is a free molecule that stands for one site of SiO₂, with no lattice to hold it. The etchant is met in etchants and developers with acetic acid. Clusters and etchants are crossed systematically, so this needn't be a workable etch, and one step's rate isn't a film's etch rate.", "cluster_smiles": "F[Si:1](F)(F)[O:2][SiH3]", "etchant_smiles": "[OH:3]C(C)=O", "numbered_atoms": "1 is the centre, 2 leaves it, and 3 or an atom like it attacks. Protons on N, O, S and halogens are free to move, so the names are of the starting forms.", "total_charge": 0, "method": {"search": "A learned potential (OrbMol-v2), with a correction for the solvent that we fitted to DFT, searched at random for the complexes, intermediates and saddles, with protons passing directly or by way of the other molecules. It kept only paths on which the named etchant breaks the named bond, though a water may bind the centre too, and which leave the cluster's other bonds whole. So an attack by another of the molecules, on another bond or on a capping group may be faster. Most of that search ran on a quicker network that we taught to copy the potential, which then refined the lowest. All structures are closed shells, so no path by way of radicals, or of the solid's own electrons and holes, was searched.", "structures_and_vibrations": "B3LYP-D4 in PySCF, in a C-PCM continuum of water with SMD's radii (but at least 2 Å for metals), then converged the lowest candidates, followed each saddle downhill to both its ends by relaxations in short steps, and gave the vibrations, by differences of its forces. Its basis is def2-SVP on H to F, and def2-TZVP on heavier atoms without the main groups' f functions, with diffuse functions on N, chalcogens and halogens. Every structure, vibration and energy here is from DFT or beyond. ", "energies": "Final energies are single points by PySCF, in the def2-TZVPD basis with density fitting, in SMD's continuum of water at 25 °C, with SMD18's radii for Br and I and at least 2 Å for each metal. Elements past Kr have def2's scalar-relativistic core potentials, and there is no other relativity, no spin–orbit coupling and no counterpoise correction. The second continuum is C-PCM, with 1.2 times the van der Waals radii (1.32 Å for H, and at least 2.4 Å for metals) and no surface tensions. The values in a vacuum are on the same structures. There most ions with two or more negative charges don't bind their last electrons, which only the basis holds in. CCSD(T) is a composite estimate of its basis limit in a vacuum, with ωB97M-V's solvation energy added: Hartree–Fock in quadruple zeta, MP2's correlation extrapolated from triple and quadruple zeta (both by PySCF), and Psi4's DLPNO-CCSD(T) less its local MP2 in triple zeta, with its normal cut-offs, but for a tight one on pairs and looser ones on triples. The bases are jun-cc-pV(n+d)Z for H, B to F and Al to Cl, cc-pwCVnZ for the d block, and aug-cc-pwCVnZ less its highest diffuse shell for the heavier p block, with core potentials from Cu on. The d block's outer cores and the heavier p block's d shells are correlated, and other cores are frozen. On 14 small reactions of ours, the local approximation was 0.014 eV (0.6% of their mean size) from canonical CCSD(T) on average, and at most 0.04 eV (3%), and bound every complex a little too weakly.", "charges_and_bond_orders": "Charges, Wiberg's bond orders (both in intrinsic atomic orbitals) and frontier levels are ωB97M-V's in SMD. Atoms are numbered by their lines in that point's own structure, and angles are in degrees.", "free_energies": "A free energy adds to each method's energy the zero-point and thermal terms of a rigid rotor and harmonic oscillator, with Grimme's free-rotor entropy for soft modes, at 1 mol/L. Each state is the lowest arrangement that was found for it, with no symmetry number or entropy of conformers, so values are for one bond. Changes of conformer and of hydrogen bonds, the moves of protons away from an intermediate's centre or within the reactants' and products' complexes, and a metal's uptake of water are all taken to be fast.", "barriers_and_rates": "The barrier is the largest rise in free energy along the path, from the separate reactants, their complex, or any intermediate that is reached before that rise's top. B3LYP-D4, with estimated thermal terms, judges which minima off the path are so reached. But where such a minimum seemed deep enough to raise the barrier, and its way in lay within about 30 kJ/mol of that top, ωB97M-V at 25 °C settles it for all methods. Every method's barrier is along the path that is lowest by ωB97M-V, which needn't be its own lowest. Rates are Eyring's, with no tunnelling or recrossing. The continuum is that of pure water at 25 °C at every temperature, which is a rough stand-in for a hot or concentrated bath, and its own entropy is counted in the energy. Bringing molecules together costs a gas's entropy here, so a barrier from the separate reactants probably grows too fast with temperature, by roughly 15 kJ/mol in 100 K, and these rates give no reliable activation energy."}, "known_errors": "These calculations missed their check against measurements, in every method. On 31 measured rates of molecules in water, ωB97M-V's barriers are 13 kJ/mol (17%) off on average, which is over a hundredfold in rate. It orders 49 of 53 clearly different pairs of molecules' rates rightly, but its differences are about as far off as the measured ones are large. Against 19 etch rates of Si, Ge and their compounds, each taken as one site's barrier, it's 27 kJ/mol (30%) off, and orders only 16 of 21 clear pairs rightly, so it doesn't predict selectivities. Its 22 activation energies are 30 kJ/mol (51%) too low on average. No molecule tested an oxidation, fluoride's attack on Si, or any bond of Si or Ge but Si–O, and nothing tested HfO₂, ZrO₂, a low-k film or any III–V compound but AlN. For Si–O bonds, ωB97M-V's barriers are 13 kJ/mol (19%) too high on average for four methylsiloxanes with H₃O⁺ and OH⁻, but 30 (30%) too low against six etch rates of silica. In our own tests, three new searches in place of the one, with an earlier and less thorough way of following them up, moved 102 barriers by 4 kJ/mol (6%) on average, 13 of them by over 10, and by at most 26. Converging and vibrating the structures again in a triple-zeta basis on every atom moved 21 smaller cases' barriers by 1.2 kJ/mol (1.4%) on average, and by at most 4. The forces leave out the grid's response. Adding it, on a finer grid, moved 34 structures' free energies by 0.3 kJ/mol on average (0.4% of a typical barrier), and by at most 3.", "separate_reactants": {"about": "The zero of every level is the cluster alone at 1 mol/L, and the etchant together with its waters at 1 mol/L, each in the continuum.", "cluster": {"centre": "Si2", "centre's_charge": 2.16, "centre's_neighbours": [{"atoms": "Si2–O5", "group": "O(Si), which leaves", "length_ang": 1.569, "bond_order": 0.81, "charge": -1.02, "hydrogen_bonds_accepted": 0}, {"atoms": "Si2–F1", "group": "F", "length_ang": 1.585, "bond_order": 0.66, "charge": -0.57, "hydrogen_bonds_accepted": 0, "angle_from_the_leaving_atom": 112}, {"atoms": "Si2–F3", "group": "F", "length_ang": 1.586, "bond_order": 0.66, "charge": -0.57, "hydrogen_bonds_accepted": 0, "angle_from_the_leaving_atom": 112}, {"atoms": "Si2–F4", "group": "F", "length_ang": 1.586, "bond_order": 0.66, "charge": -0.57, "hydrogen_bonds_accepted": 0, "angle_from_the_leaving_atom": 112}], "highest_filled_eV": -11.712, "lowest_empty_eV": 0.612}, "etchant_with_its_waters": {"molecules": "C₂H₄O₂ + 3 H₂O", "highest_filled_eV": -10.681}}, "mechanism": "associative: the centre takes a new group, and the bond breaks afterwards", "lowest_path_found": [{"point": "the reactants' complex", "molecules": "Si₂H₃OF₃ + C₂H₄O₂ + 3 H₂O", "free_energy_at_25_C_kJ_per_mol": {"ωB97M-V": 23.2, "PBE0-D3(BJ)": 29.4, "r²SCAN-D4": 22.6, "LC-ωPBE-D3(BJ)": 27.1, "ωB97M-V in C-PCM": 29.8}, "energy_without_thermal_terms_by_ωB97M-V_kJ_per_mol": -33.0, "centre": "Si2", "centre's_charge": 2.12, "centre's_neighbours": [{"atoms": "Si2–O5", "group": "O(Si), which leaves", "length_ang": 1.577, "bond_order": 0.8, "charge": -1.01, "hydrogen_bonds_accepted": 0}, {"atoms": "Si2–F1", "group": "F", "length_ang": 1.582, "bond_order": 0.66, "charge": -0.56, "hydrogen_bonds_accepted": 0, "angle_from_the_leaving_atom": 116}, {"atoms": "Si2–F3", "group": "F", "length_ang": 1.589, "bond_order": 0.66, "charge": -0.57, "hydrogen_bonds_accepted": 0, "angle_from_the_leaving_atom": 110}, {"atoms": "Si2–F4", "group": "F", "length_ang": 1.588, "bond_order": 0.66, "charge": -0.57, "hydrogen_bonds_accepted": 0, "angle_from_the_leaving_atom": 112}]}, {"point": "saddle 1", "what": "Between the two ends of its descents, Si2–O12 forms.", "unstable_mode_per_cm": "81i", "that_mode_mostly_changes": ["Si2–O12"], "free_energy_at_25_C_kJ_per_mol": {"ωB97M-V": 36.5, "PBE0-D3(BJ)": 41.8, "r²SCAN-D4": 37.3, "LC-ωPBE-D3(BJ)": 39.1, "ωB97M-V in C-PCM": 46.4}, "energy_without_thermal_terms_by_ωB97M-V_kJ_per_mol": -23.8, "centre": "Si2", "centre's_charge": 2.08, "centre's_neighbours": [{"atoms": "Si2–O5", "group": "O(Si), which leaves", "length_ang": 1.592, "bond_order": 0.76, "charge": -1.02, "hydrogen_bonds_accepted": 0}, {"atoms": "Si2–F1", "group": "F", "length_ang": 1.624, "bond_order": 0.6, "charge": -0.6, "hydrogen_bonds_accepted": 0, "angle_from_the_leaving_atom": 103}, {"atoms": "Si2–F3", "group": "F", "length_ang": 1.597, "bond_order": 0.64, "charge": -0.57, "hydrogen_bonds_accepted": 0, "angle_from_the_leaving_atom": 118}, {"atoms": "Si2–F4", "group": "F", "length_ang": 1.596, "bond_order": 0.64, "charge": -0.57, "hydrogen_bonds_accepted": 0, "angle_from_the_leaving_atom": 120}, {"atoms": "Si2–O12", "group": "OH₂", "length_ang": 2.305, "bond_order": 0.2, "charge": -0.7, "hydrogen_bonds_accepted": 1, "angle_from_the_leaving_atom": 80}]}, {"point": "intermediate 1", "what": "an adduct", "molecules": "Si₂H₅O₂F₃ + C₂H₄O₂ + 2 H₂O", "free_energy_at_25_C_kJ_per_mol": {"ωB97M-V": 15.7, "PBE0-D3(BJ)": 15.1, "r²SCAN-D4": 8.1, "LC-ωPBE-D3(BJ)": 14.1, "ωB97M-V in C-PCM": 25.3}, "energy_without_thermal_terms_by_ωB97M-V_kJ_per_mol": -46.1, "centre": "Si2", "centre's_charge": 2.03, "centre's_neighbours": [{"atoms": "Si2–O5", "group": "O(Si), which leaves", "length_ang": 1.639, "bond_order": 0.71, "charge": -1.03, "hydrogen_bonds_accepted": 0}, {"atoms": "Si2–F1", "group": "F", "length_ang": 1.733, "bond_order": 0.47, "charge": -0.6, "hydrogen_bonds_accepted": 1, "angle_from_the_leaving_atom": 92}, {"atoms": "Si2–F3", "group": "F", "length_ang": 1.67, "bond_order": 0.54, "charge": -0.64, "hydrogen_bonds_accepted": 0, "angle_from_the_leaving_atom": 94}, {"atoms": "Si2–F4", "group": "F", "length_ang": 1.628, "bond_order": 0.61, "charge": -0.59, "hydrogen_bonds_accepted": 0, "angle_from_the_leaving_atom": 119}, {"atoms": "Si2–O11", "group": "OH₂", "length_ang": 1.711, "bond_order": 0.58, "charge": -0.74, "hydrogen_bonds_accepted": 0, "angle_from_the_leaving_atom": 121}]}, {"point": "saddle 2", "what": "Between the two ends of its descents, Si2–O10 forms.", "unstable_mode_per_cm": "43i", "that_mode_mostly_changes": ["Si2–O10"], "free_energy_at_25_C_kJ_per_mol": {"ωB97M-V": 27.9, "PBE0-D3(BJ)": 36.4, "r²SCAN-D4": 26.1, "LC-ωPBE-D3(BJ)": 29.6, "ωB97M-V in C-PCM": 41.3}, "energy_without_thermal_terms_by_ωB97M-V_kJ_per_mol": -30.0, "centre": "Si2", "centre's_charge": 2.01, "centre's_neighbours": [{"atoms": "Si2–O5", "group": "O(Si), which leaves", "length_ang": 1.638, "bond_order": 0.69, "charge": -1.03, "hydrogen_bonds_accepted": 0}, {"atoms": "Si2–F1", "group": "F", "length_ang": 1.645, "bond_order": 0.59, "charge": -0.6, "hydrogen_bonds_accepted": 0, "angle_from_the_leaving_atom": 107}, {"atoms": "Si2–F3", "group": "F", "length_ang": 1.699, "bond_order": 0.5, "charge": -0.6, "hydrogen_bonds_accepted": 1, "angle_from_the_leaving_atom": 99}, {"atoms": "Si2–F4", "group": "F", "length_ang": 1.658, "bond_order": 0.56, "charge": -0.62, "hydrogen_bonds_accepted": 0, "angle_from_the_leaving_atom": 100}, {"atoms": "Si2–O10", "group": "O(C)", "length_ang": 2.952, "bond_order": 0.06, "charge": -0.58, "hydrogen_bonds_accepted": 0, "angle_from_the_leaving_atom": 176}, {"atoms": "Si2–O11", "group": "OH₂", "length_ang": 1.758, "bond_order": 0.53, "charge": -0.71, "hydrogen_bonds_accepted": 0, "angle_from_the_leaving_atom": 106}]}, {"point": "intermediate 2", "what": "an adduct", "molecules": "Si₂C₂H₉O₄F₃ + 2 H₂O", "free_energy_at_25_C_kJ_per_mol": {"ωB97M-V": 11.9, "PBE0-D3(BJ)": 20.9, "r²SCAN-D4": 9.9, "LC-ωPBE-D3(BJ)": 10.5, "ωB97M-V in C-PCM": 23.0}, "energy_without_thermal_terms_by_ωB97M-V_kJ_per_mol": -50.4, "centre": "Si2", "centre's_charge": 1.95, "centre's_neighbours": [{"atoms": "Si2–O5", "group": "O(Si), which leaves", "length_ang": 1.743, "bond_order": 0.54, "charge": -0.99, "hydrogen_bonds_accepted": 1}, {"atoms": "Si2–F1", "group": "F", "length_ang": 1.669, "bond_order": 0.54, "charge": -0.63, "hydrogen_bonds_accepted": 0, "angle_from_the_leaving_atom": 172}, {"atoms": "Si2–F3", "group": "F", "length_ang": 1.671, "bond_order": 0.54, "charge": -0.63, "hydrogen_bonds_accepted": 0, "angle_from_the_leaving_atom": 93}, {"atoms": "Si2–F4", "group": "F", "length_ang": 1.674, "bond_order": 0.53, "charge": -0.62, "hydrogen_bonds_accepted": 0, "angle_from_the_leaving_atom": 92}, {"atoms": "Si2–O10", "group": "O(C)", "length_ang": 1.931, "bond_order": 0.38, "charge": -0.56, "hydrogen_bonds_accepted": 0, "angle_from_the_leaving_atom": 89}, {"atoms": "Si2–O13", "group": "OH₂", "length_ang": 1.84, "bond_order": 0.44, "charge": -0.71, "hydrogen_bonds_accepted": 0, "angle_from_the_leaving_atom": 88}]}, {"point": "saddle 3", "what": "Between the two ends of its descents, H22 moves from O11 to O10 and H24 moves from O12 to O5.", "unstable_mode_per_cm": "517i", "that_mode_mostly_changes": ["O5–H24", "O12–H24"], "free_energy_at_25_C_kJ_per_mol": {"ωB97M-V": 35.8, "PBE0-D3(BJ)": 39.8, "r²SCAN-D4": 23.4, "LC-ωPBE-D3(BJ)": 32.9, "ωB97M-V in C-PCM": 48.7}, "energy_without_thermal_terms_by_ωB97M-V_kJ_per_mol": -25.7, "centre": "Si2", "centre's_charge": 1.94, "centre's_neighbours": [{"atoms": "Si2–O5", "group": "O(Si), which leaves", "length_ang": 1.798, "bond_order": 0.49, "charge": -0.9, "hydrogen_bonds_accepted": 1}, {"atoms": "Si2–F1", "group": "F", "length_ang": 1.693, "bond_order": 0.5, "charge": -0.62, "hydrogen_bonds_accepted": 0, "angle_from_the_leaving_atom": 87}, {"atoms": "Si2–F3", "group": "F", "length_ang": 1.668, "bond_order": 0.54, "charge": -0.63, "hydrogen_bonds_accepted": 0, "angle_from_the_leaving_atom": 93}, {"atoms": "Si2–F4", "group": "F", "length_ang": 1.665, "bond_order": 0.53, "charge": -0.63, "hydrogen_bonds_accepted": 0, "angle_from_the_leaving_atom": 89}, {"atoms": "Si2–O7", "group": "O(C)", "length_ang": 1.974, "bond_order": 0.35, "charge": -0.57, "hydrogen_bonds_accepted": 1, "angle_from_the_leaving_atom": 85}, {"atoms": "Si2–O11", "group": "OH", "length_ang": 1.761, "bond_order": 0.55, "charge": -0.84, "hydrogen_bonds_accepted": 1, "angle_from_the_leaving_atom": 173}], "other_changing_bonds": [{"atoms": "O5–H24", "length_ang": 1.21, "bond_order": 0.41}, {"atoms": "O10–H22", "length_ang": 1.075, "bond_order": 0.56}, {"atoms": "O11–H22", "length_ang": 1.394, "bond_order": 0.26}, {"atoms": "O12–H24", "length_ang": 1.208, "bond_order": 0.42}]}, {"point": "intermediate 3", "what": "an adduct", "molecules": "Si₂C₂H₉O₄F₃ + 2 H₂O", "free_energy_at_25_C_kJ_per_mol": {"ωB97M-V": 32.7, "PBE0-D3(BJ)": 39.5, "r²SCAN-D4": 27.5, "LC-ωPBE-D3(BJ)": 30.7, "ωB97M-V in C-PCM": 40.0}, "energy_without_thermal_terms_by_ωB97M-V_kJ_per_mol": -33.3, "centre": "Si2", "centre's_charge": 1.95, "centre's_neighbours": [{"atoms": "Si2–O5", "group": "OH(Si), which leaves", "length_ang": 1.895, "bond_order": 0.39, "charge": -0.84, "hydrogen_bonds_accepted": 0}, {"atoms": "Si2–F1", "group": "F", "length_ang": 1.667, "bond_order": 0.54, "charge": -0.63, "hydrogen_bonds_accepted": 0, "angle_from_the_leaving_atom": 173}, {"atoms": "Si2–F3", "group": "F", "length_ang": 1.681, "bond_order": 0.52, "charge": -0.61, "hydrogen_bonds_accepted": 0, "angle_from_the_leaving_atom": 84}, {"atoms": "Si2–F4", "group": "F", "length_ang": 1.668, "bond_order": 0.54, "charge": -0.63, "hydrogen_bonds_accepted": 0, "angle_from_the_leaving_atom": 91}, {"atoms": "Si2–O10", "group": "O(C)", "length_ang": 1.899, "bond_order": 0.4, "charge": -0.58, "hydrogen_bonds_accepted": 0, "angle_from_the_leaving_atom": 86}, {"atoms": "Si2–O13", "group": "OH", "length_ang": 1.732, "bond_order": 0.57, "charge": -0.85, "hydrogen_bonds_accepted": 1, "angle_from_the_leaving_atom": 89}]}, {"point": "saddle 4", "what": "Between the two ends of its descents, Si2–O5 breaks.", "unstable_mode_per_cm": "70i", "that_mode_mostly_changes": ["Si2–O5"], "free_energy_at_25_C_kJ_per_mol": {"ωB97M-V": 50.1, "PBE0-D3(BJ)": 57.9, "r²SCAN-D4": 47.4, "LC-ωPBE-D3(BJ)": 53.9, "ωB97M-V in C-PCM": 57.0}, "energy_without_thermal_terms_by_ωB97M-V_kJ_per_mol": -11.6, "centre": "Si2", "centre's_charge": 2.01, "centre's_neighbours": [{"atoms": "Si2–O5", "group": "OH(Si), which leaves", "length_ang": 2.811, "bond_order": 0.07, "charge": -0.91, "hydrogen_bonds_accepted": 0}, {"atoms": "Si2–F1", "group": "F", "length_ang": 1.62, "bond_order": 0.6, "charge": -0.6, "hydrogen_bonds_accepted": 0, "angle_from_the_leaving_atom": 172}, {"atoms": "Si2–F3", "group": "F", "length_ang": 1.629, "bond_order": 0.59, "charge": -0.59, "hydrogen_bonds_accepted": 0, "angle_from_the_leaving_atom": 71}, {"atoms": "Si2–F4", "group": "F", "length_ang": 1.657, "bond_order": 0.56, "charge": -0.62, "hydrogen_bonds_accepted": 0, "angle_from_the_leaving_atom": 89}, {"atoms": "Si2–O10", "group": "O(C)", "length_ang": 1.903, "bond_order": 0.41, "charge": -0.57, "hydrogen_bonds_accepted": 0, "angle_from_the_leaving_atom": 84}, {"atoms": "Si2–O13", "group": "OH", "length_ang": 1.661, "bond_order": 0.69, "charge": -0.87, "hydrogen_bonds_accepted": 1, "angle_from_the_leaving_atom": 74}]}, {"point": "the products' complex", "molecules": "SiC₂H₅O₃F₃ + SiH₄O + 2 H₂O", "free_energy_at_25_C_kJ_per_mol": {"ωB97M-V": 31.0, "PBE0-D3(BJ)": 33.7, "r²SCAN-D4": 27.0, "LC-ωPBE-D3(BJ)": 31.3, "ωB97M-V in C-PCM": 41.0}, "energy_without_thermal_terms_by_ωB97M-V_kJ_per_mol": -33.0, "centre": "Si2", "centre's_charge": 2.03, "centre's_neighbours": [{"atoms": "Si2–O5", "group": "OH(Si), which leaves", "length_ang": 4.941, "bond_order": 0, "charge": -0.94, "hydrogen_bonds_accepted": 0}, {"atoms": "Si2–F1", "group": "F", "length_ang": 1.667, "bond_order": 0.56, "charge": -0.63, "hydrogen_bonds_accepted": 0}, {"atoms": "Si2–F3", "group": "F", "length_ang": 1.619, "bond_order": 0.61, "charge": -0.59, "hydrogen_bonds_accepted": 0}, {"atoms": "Si2–F4", "group": "F", "length_ang": 1.622, "bond_order": 0.61, "charge": -0.59, "hydrogen_bonds_accepted": 0}, {"atoms": "Si2–O7", "group": "O(C)", "length_ang": 1.863, "bond_order": 0.42, "charge": -0.58, "hydrogen_bonds_accepted": 0}, {"atoms": "Si2–O12", "group": "OH", "length_ang": 1.65, "bond_order": 0.72, "charge": -0.88, "hydrogen_bonds_accepted": 1}]}], "barrier": {"at_25_C_kJ_per_mol": {"ωB97M-V": 50.1, "PBE0-D3(BJ)": 57.9, "r²SCAN-D4": 47.4, "LC-ωPBE-D3(BJ)": 53.9, "ωB97M-V in C-PCM": 57.0}, "range_over_the_methods_kJ_per_mol": 10.5, "that_range_as_percent_of_ωB97M-V's_barrier": 21, "by_ωB97M-V_it_runs": "from the separate reactants to saddle 4", "its_parts_by_ωB97M-V_kJ_per_mol": {"energy_in_a_vacuum": 37.6, "the_continuum": -49.3, "zero_point_energy": 5.2, "thermal_enthalpy": -1.5, "minus_T_times_entropy": 58.0}, "the_same_rise_by_the_structures'_B3LYP-D4_kJ_per_mol": 60.0}, "rates": [{"celsius": 25, "barrier_by_ωB97M-V_kJ_per_mol": 50.1, "log10_of_the_rate_per_second_with_1_mol_per_L_of_etchant": {"ωB97M-V": 4.0, "PBE0-D3(BJ)": 2.6, "r²SCAN-D4": 4.5, "LC-ωPBE-D3(BJ)": 3.4, "ωB97M-V in C-PCM": 2.8}, "log10_of_the_dilute_rate_constant_from_the_separate_reactants_by_ωB97M-V_L_per_mol_s": 4.0}, {"celsius": 80, "barrier_by_ωB97M-V_kJ_per_mol": 60.8, "log10_of_the_rate_per_second_with_1_mol_per_L_of_etchant": {"ωB97M-V": 3.9, "PBE0-D3(BJ)": 2.7, "r²SCAN-D4": 4.3, "LC-ωPBE-D3(BJ)": 3.3, "ωB97M-V in C-PCM": 2.8}}], "another_path": {"mechanism": "associative: the centre takes a new group, and the bond breaks afterwards", "points": ["the reactants' complex", "saddle 1", "intermediate 1", "saddle 2", "intermediate 2", {"point": "saddle 5", "what": "Between the two ends of its descents, H17 moves from O7 to O13, H22 moves from O13 to O12 and H24 moves from O12 to O5.", "unstable_mode_per_cm": "574i", "that_mode_mostly_changes": ["O13–H22", "O12–H22"], "free_energy_at_25_C_kJ_per_mol": {"ωB97M-V": 53.3, "PBE0-D3(BJ)": 55.8, "r²SCAN-D4": 40.6, "LC-ωPBE-D3(BJ)": 49.1, "ωB97M-V in C-PCM": 70.7}, "energy_without_thermal_terms_by_ωB97M-V_kJ_per_mol": 0.6, "centre": "Si2", "centre's_charge": 1.95, "centre's_neighbours": [{"atoms": "Si2–O5", "group": "O(Si), which leaves", "length_ang": 1.711, "bond_order": 0.59, "charge": -1.03, "hydrogen_bonds_accepted": 0}, {"atoms": "Si2–F1", "group": "F", "length_ang": 1.669, "bond_order": 0.54, "charge": -0.63, "hydrogen_bonds_accepted": 0, "angle_from_the_leaving_atom": 92}, {"atoms": "Si2–F3", "group": "F", "length_ang": 1.677, "bond_order": 0.54, "charge": -0.63, "hydrogen_bonds_accepted": 0, "angle_from_the_leaving_atom": 168}, {"atoms": "Si2–F4", "group": "F", "length_ang": 1.655, "bond_order": 0.55, "charge": -0.62, "hydrogen_bonds_accepted": 0, "angle_from_the_leaving_atom": 97}, {"atoms": "Si2–O10", "group": "O(C)", "length_ang": 1.846, "bond_order": 0.45, "charge": -0.62, "hydrogen_bonds_accepted": 0, "angle_from_the_leaving_atom": 89}, {"atoms": "Si2–O13", "group": "OH₂", "length_ang": 2.064, "bond_order": 0.29, "charge": -0.63, "hydrogen_bonds_accepted": 1, "angle_from_the_leaving_atom": 85}], "other_changing_bonds": [{"atoms": "O5–H24", "length_ang": 2.098, "bond_order": 0.03}, {"atoms": "O7–H17", "length_ang": 1.403, "bond_order": 0.25}, {"atoms": "O12–H22", "length_ang": 1.185, "bond_order": 0.43}, {"atoms": "O13–H17", "length_ang": 1.069, "bond_order": 0.57}, {"atoms": "O13–H22", "length_ang": 1.232, "bond_order": 0.39}], "other_imaginary_modes_counted_as_real_per_cm": ["103i"]}, {"point": "intermediate 4", "what": "an adduct", "molecules": "Si₂C₂H₉O₄F₃ + 2 H₂O", "free_energy_at_25_C_kJ_per_mol": {"ωB97M-V": 26.4, "PBE0-D3(BJ)": 33.2, "r²SCAN-D4": 22.9, "LC-ωPBE-D3(BJ)": 24.3, "ωB97M-V in C-PCM": 38.0}, "energy_without_thermal_terms_by_ωB97M-V_kJ_per_mol": -43.1, "centre": "Si2", "centre's_charge": 1.96, "centre's_neighbours": [{"atoms": "Si2–O5", "group": "OH(Si), which leaves", "length_ang": 1.885, "bond_order": 0.4, "charge": -0.85, "hydrogen_bonds_accepted": 0}, {"atoms": "Si2–F1", "group": "F", "length_ang": 1.664, "bond_order": 0.55, "charge": -0.63, "hydrogen_bonds_accepted": 0, "angle_from_the_leaving_atom": 177}, {"atoms": "Si2–F3", "group": "F", "length_ang": 1.672, "bond_order": 0.53, "charge": -0.61, "hydrogen_bonds_accepted": 0, "angle_from_the_leaving_atom": 86}, {"atoms": "Si2–F4", "group": "F", "length_ang": 1.668, "bond_order": 0.54, "charge": -0.63, "hydrogen_bonds_accepted": 0, "angle_from_the_leaving_atom": 89}, {"atoms": "Si2–O10", "group": "O(C)", "length_ang": 1.803, "bond_order": 0.49, "charge": -0.65, "hydrogen_bonds_accepted": 0, "angle_from_the_leaving_atom": 87}, {"atoms": "Si2–O13", "group": "OH₂", "length_ang": 1.819, "bond_order": 0.46, "charge": -0.71, "hydrogen_bonds_accepted": 0, "angle_from_the_leaving_atom": 88}], "imaginary_modes_counted_as_real_per_cm": ["26i"]}, {"point": "saddle 6", "what": "Between the two ends of its descents, Si2–O5 breaks and H23 moves from O12 to O11.", "unstable_mode_per_cm": "47i", "that_mode_mostly_changes": ["Si2–O5"], "free_energy_at_25_C_kJ_per_mol": {"ωB97M-V": 61.6, "PBE0-D3(BJ)": 60.8, "r²SCAN-D4": 49.7, "LC-ωPBE-D3(BJ)": 59.9, "ωB97M-V in C-PCM": 73.1}, "energy_without_thermal_terms_by_ωB97M-V_kJ_per_mol": -1.6, "centre": "Si2", "centre's_charge": 2.01, "centre's_neighbours": [{"atoms": "Si2–O5", "group": "OH(Si), which leaves", "length_ang": 3.022, "bond_order": 0.04, "charge": -0.89, "hydrogen_bonds_accepted": 1}, {"atoms": "Si2–F1", "group": "F", "length_ang": 1.649, "bond_order": 0.57, "charge": -0.61, "hydrogen_bonds_accepted": 0, "angle_from_the_leaving_atom": 77}, {"atoms": "Si2–F3", "group": "F", "length_ang": 1.656, "bond_order": 0.56, "charge": -0.61, "hydrogen_bonds_accepted": 0, "angle_from_the_leaving_atom": 76}, {"atoms": "Si2–F4", "group": "F", "length_ang": 1.621, "bond_order": 0.59, "charge": -0.6, "hydrogen_bonds_accepted": 0, "angle_from_the_leaving_atom": 179}, {"atoms": "Si2–O7", "group": "O(C)", "length_ang": 1.773, "bond_order": 0.54, "charge": -0.64, "hydrogen_bonds_accepted": 0, "angle_from_the_leaving_atom": 86}, {"atoms": "Si2–O12", "group": "OH", "length_ang": 1.713, "bond_order": 0.62, "charge": -0.84, "hydrogen_bonds_accepted": 1, "angle_from_the_leaving_atom": 79}], "other_changing_bonds": [{"atoms": "O11–H23", "length_ang": 1.054, "bond_order": 0.6}, {"atoms": "O12–H23", "length_ang": 1.444, "bond_order": 0.23}]}, "the products' complex"], "barrier_at_25_C_kJ_per_mol": {"ωB97M-V": 61.6, "PBE0-D3(BJ)": 60.8, "r²SCAN-D4": 49.7, "LC-ωPBE-D3(BJ)": 59.9, "ωB97M-V in C-PCM": 73.1}}, "other_minima": [{"point": "intermediate 5", "what": "an adduct", "molecules": "Si₂H₄O₂F₃⁻ + C₂H₄O₂ + H₃O⁺ + H₂O", "free_energy_at_25_C_kJ_per_mol": {"ωB97M-V": 14.8, "PBE0-D3(BJ)": 15.9, "r²SCAN-D4": 8.1, "LC-ωPBE-D3(BJ)": 14.5, "ωB97M-V in C-PCM": 26.5}, "energy_without_thermal_terms_by_ωB97M-V_kJ_per_mol": -54.5, "centre": "Si2", "centre's_charge": 2.0, "centre's_neighbours": [{"atoms": "Si2–O5", "group": "O(Si), which leaves", "length_ang": 1.663, "bond_order": 0.67, "charge": -1.02, "hydrogen_bonds_accepted": 1}, {"atoms": "Si2–F1", "group": "F", "length_ang": 1.633, "bond_order": 0.61, "charge": -0.59, "hydrogen_bonds_accepted": 0, "angle_from_the_leaving_atom": 119}, {"atoms": "Si2–F3", "group": "F", "length_ang": 1.718, "bond_order": 0.47, "charge": -0.61, "hydrogen_bonds_accepted": 1, "angle_from_the_leaving_atom": 90}, {"atoms": "Si2–F4", "group": "F", "length_ang": 1.698, "bond_order": 0.51, "charge": -0.63, "hydrogen_bonds_accepted": 0, "angle_from_the_leaving_atom": 93}, {"atoms": "Si2–O13", "group": "OH", "length_ang": 1.681, "bond_order": 0.67, "charge": -0.86, "hydrogen_bonds_accepted": 1, "angle_from_the_leaving_atom": 119}]}], "net_reaction": {"about": "That bond's reaction with the neutral reagent, between separate molecules in the continuum with no explicit water, each at 1 mol/L but for water, which is pure. Against eight measured equilibria, ωB97M-V's net reactions are 28 kJ/mol (109%) too favourable for the four in which HF replaces a borate's OH, and 6 (47%) off on average for the rest.", "smiles": "CC(=O)O + F[Si](F)(F)O[SiH3] >> CC(=O)O[Si](F)(F)F + O[SiH3]", "free_energy_at_25_C_kJ_per_mol": {"ωB97M-V": 41.3, "PBE0-D3(BJ)": 43.6, "r²SCAN-D4": 40.7, "LC-ωPBE-D3(BJ)": 45.5, "CCSD(T)": 42.2, "ωB97M-V in C-PCM": 42.1}, "energy_without_thermal_terms_by_ωB97M-V_kJ_per_mol": 41.4}, "other_saddles_or_held_points": {"about": "These are the structures' own B3LYP-D4 energies, with no thermal terms, above the reactants' complex. None is on the paths above.", "list": [{"between": ["intermediate 5", "intermediate 1"], "is_a_saddle": true, "energy_kJ_per_mol": -16.0, "changing_bonds_ang": ["O–H 1.16", "O–H 1.26"]}, {"between": ["an adduct", "an adduct"], "is_a_saddle": true, "energy_kJ_per_mol": 25.9, "changing_bonds_ang": ["Si–O 2.90"]}, {"between": ["the products' complex", "intermediate 2"], "is_a_saddle": true, "energy_kJ_per_mol": 29.6, "changing_bonds_ang": ["Si–O 2.97", "O–H 1.06", "O–H 1.43"]}, {"between": ["intermediate 4", "an adduct"], "is_a_saddle": true, "energy_kJ_per_mol": 30.6, "changing_bonds_ang": ["Si–O 2.74"]}]}, "starts_in_the_search": 7960, "doubts": ["Some of these results are doubtful; see the notes after them."], "series": ["Si–OSiH₃, with OH or F on the centre, in which what changes is the number of F groups on the centre", "Si–OSiH₃, with F or OSiH₃ on the centre, in which what changes is the number of OSiH₃ groups on the centre", "SiF₃ bound to another Si through O, in which what changes is the group that leaves", "Si–OSiH₃, with F or CH₃ on the centre, in which what changes is the number of CH₃ groups on the centre", "SiF₃ bound to SiH₃ through a bridge, in which what changes is the bridge", "SiF₃–OSiH₃ with each etchant"], "structures_ang": {"the separate cluster": ["F -0.840 -1.371 2.127", "Si -1.008 -0.107 1.184", "F -0.867 1.173 2.108", "F -2.503 -0.129 0.655", "O 0.038 -0.112 0.014", "Si 1.081 0.096 -1.262", "H 1.416 1.532 -1.351", "H 0.395 -0.367 -2.486", "H 2.287 -0.714 -0.989"], "the reactants' complex": ["F 2.642 -0.534 -0.290", "Si 1.645 -1.593 -0.912", "F 1.800 -2.895 -0.016", "F 2.222 -1.969 -2.343", "O 0.129 -1.161 -0.971", "Si -1.194 -0.549 -1.776", "O -1.615 0.083 1.550", "C -0.633 -0.529 1.972", "C -0.730 -1.869 2.639", "O 0.600 -0.082 1.850", "O -1.715 2.741 0.797", "O 1.514 1.267 -2.217", "O 0.925 2.056 0.416", "H -2.370 -1.298 -1.291", "H -0.998 -0.776 -3.225", "H -1.329 0.890 -1.489", "H 0.029 2.465 0.412", "H -1.755 -2.056 2.982", "H -0.456 -2.638 1.896", "H -0.019 -1.943 3.473", "H 0.671 0.774 1.292", "H -2.251 2.806 -0.008", "H 1.069 1.806 -2.889", "H 2.460 1.409 -2.383", "H 1.109 1.806 -0.519", "H -1.751 1.789 1.051"], "saddle 1": ["F -3.539 -0.887 1.823", "Si -2.666 -0.043 0.746", "F -3.695 -0.081 -0.474", "F -2.648 1.354 1.518", "O -1.332 -0.903 0.622", "Si -0.298 -2.161 0.890", "O 0.632 1.534 2.108", "C 1.442 1.349 1.212", "C 2.909 1.119 1.418", "O 1.087 1.327 -0.073", "O -0.931 -0.235 -2.842", "O -1.499 1.267 -0.749", "O 1.690 -0.559 -2.110", "H -0.818 -3.001 1.994", "H -0.201 -2.952 -0.356", "H 1.023 -1.604 1.250", "H 0.097 1.411 -0.201", "H 3.167 0.111 1.056", "H 3.168 1.212 2.479", "H 3.487 1.841 0.819", "H 0.010 -0.463 -2.630", "H -1.414 -1.074 -2.799", "H -1.932 2.095 -1.014", "H -1.341 0.740 -1.592", "H 1.950 -1.426 -1.763", "H 1.652 0.030 -1.330"], "intermediate 1": ["F 1.199 -1.441 0.975", "Si 2.377 -0.483 0.140", "F 3.436 0.593 -0.574", "F 3.336 -0.606 1.450", "O 2.530 -1.595 -1.054", "Si 1.876 -3.069 -1.423", "O -1.441 -1.549 1.289", "C -1.988 -0.374 1.053", "C -3.463 -0.316 1.277", "O -1.317 0.597 0.688", "O 1.178 0.735 0.059", "O 1.120 2.929 -1.037", "O -1.505 3.137 -0.506", "H 0.405 -2.966 -1.571", "H 2.475 -3.492 -2.709", "H 2.202 -4.064 -0.374", "H 0.150 3.125 -0.896", "H -3.952 -1.165 0.776", "H -3.869 0.635 0.915", "H -3.655 -0.415 2.358", "H 1.259 1.700 -0.427", "H 0.221 0.598 0.361", "H -0.458 -1.524 1.150", "H 1.608 3.617 -0.557", "H -2.090 3.132 -1.280", "H -1.631 2.261 -0.084"], "saddle 2": ["F -1.703 -1.951 1.009", "Si -0.689 -1.518 -0.212", "F -1.633 -0.123 -0.432", "F 0.455 -2.564 0.379", "O -1.152 -2.341 -1.550", "Si -1.985 -2.063 -2.943", "O -1.147 1.855 1.346", "C -0.262 1.315 2.189", "C 0.256 2.288 3.204", "O 0.074 0.143 2.107", "O 0.658 -0.497 -0.696", "O 0.478 1.983 -1.324", "O 3.143 -0.997 -0.317", "H -3.420 -1.821 -2.654", "H -1.425 -0.886 -3.652", "H -1.848 -3.267 -3.793", "H -1.436 1.174 0.693", "H 0.784 3.103 2.684", "H -0.587 2.738 3.751", "H 0.937 1.786 3.902", "H 1.634 -0.748 -0.528", "H 0.570 0.490 -0.951", "H 0.174 2.478 -0.545", "H 1.344 2.362 -1.545", "H 3.349 -1.120 0.624", "H 3.431 -1.820 -0.745"], "intermediate 2": ["F 0.620 -1.712 -2.022", "Si 0.613 -1.447 -0.374", "F -0.199 -2.879 -0.084", "F 2.136 -2.113 -0.172", "O 0.524 -0.956 1.296", "Si 1.595 -1.191 2.536", "O -1.734 0.099 1.333", "C -1.939 -0.058 0.064", "C -3.198 0.505 -0.496", "O -1.109 -0.630 -0.683", "O 0.936 2.126 0.999", "O 0.978 1.335 -3.089", "O 1.323 0.209 -0.745", "H 1.814 -2.634 2.791", "H 2.894 -0.535 2.258", "H 0.981 -0.571 3.734", "H 1.177 0.948 -0.074", "H -3.029 1.580 -0.676", "H -4.017 0.408 0.229", "H -3.446 0.020 -1.447", "H 0.959 3.011 0.601", "H 1.603 1.014 -3.759", "H 0.101 1.139 -3.457", "H -0.807 -0.299 1.541", "H 0.040 2.039 1.364", "H 1.186 0.591 -1.667"], "saddle 3": ["F -0.954 2.090 -0.444", "Si 0.571 1.524 0.023", "F 1.373 2.805 -0.681", "F 1.960 0.733 0.492", "O 0.580 0.559 -1.494", "Si -0.591 0.611 -2.698", "O -0.384 -0.020 0.799", "C -1.151 -0.075 1.803", "C -1.911 -1.324 2.088", "O -1.273 0.911 2.619", "O 0.430 2.317 1.589", "O 2.243 -1.184 -1.660", "O 0.957 -2.511 0.171", "H -0.712 1.973 -3.256", "H -1.894 0.118 -2.205", "H -0.080 -0.310 -3.741", "H 1.464 -2.751 0.963", "H -2.783 -1.113 2.718", "H -2.204 -1.812 1.149", "H -1.238 -2.007 2.634", "H 0.219 3.260 1.521", "H -0.574 1.662 2.301", "H 2.207 -1.620 -2.528", "H 1.440 -0.283 -1.611", "H 1.865 -1.835 -0.983", "H 0.442 -1.720 0.430"], "intermediate 3": ["F 1.656 0.084 -2.599", "Si 1.120 -0.385 -1.092", "F 2.680 -0.352 -0.465", "F 1.192 -2.022 -1.407", "O 0.619 -0.733 0.702", "Si 1.659 -0.744 2.042", "O -1.139 1.826 -0.470", "C 0.080 2.197 -0.308", "C 0.346 3.542 0.272", "O 1.056 1.447 -0.598", "O -2.181 -2.496 -1.317", "O -1.721 -1.542 1.209", "O -0.557 -0.273 -1.511", "H 2.644 -1.837 1.924", "H 2.310 0.572 2.173", "H 0.759 -0.991 3.191", "H -1.098 0.847 -0.930", "H 0.535 3.405 1.351", "H 1.250 3.973 -0.177", "H -0.518 4.205 0.145", "H -1.824 -3.377 -1.515", "H -2.035 -1.942 0.363", "H -2.329 -0.807 1.390", "H -0.363 -1.032 0.883", "H -3.050 -2.466 -1.747", "H -1.091 -1.099 -1.508"], "saddle 4": ["F 1.403 0.370 -3.093", "Si 1.031 -0.274 -1.654", "F 2.458 -0.438 -0.886", "F 1.044 -1.866 -2.115", "O 0.581 -1.113 0.991", "Si 1.540 -0.549 2.209", "O -0.963 1.760 -0.022", "C 0.248 2.155 -0.231", "C 0.647 3.484 0.302", "O 1.075 1.466 -0.886", "O -2.194 -2.411 -1.367", "O -2.057 -1.503 1.265", "O -0.617 -0.234 -1.449", "H 2.872 -1.186 2.092", "H 1.702 0.926 2.125", "H 0.944 -0.881 3.530", "H -1.078 0.872 -0.531", "H 0.026 3.760 1.163", "H 1.714 3.483 0.558", "H 0.484 4.223 -0.501", "H -1.814 -3.281 -1.569", "H -2.280 -2.180 1.921", "H -2.235 -1.919 0.392", "H -0.394 -1.231 1.149", "H -3.005 -2.355 -1.899", "H -1.132 -1.080 -1.496"], "the products' complex": ["F -2.161 3.214 -0.336", "Si -1.101 1.946 -0.549", "F -0.080 2.529 0.565", "F -0.807 2.368 -2.088", "O -0.073 -1.968 2.287", "Si 0.643 -0.548 2.732", "O 0.062 0.513 -0.807", "C 1.294 0.436 -1.082", "C 2.209 1.612 -1.107", "O 1.810 -0.711 -1.325", "O -1.805 -1.881 0.205", "O -2.208 0.783 -0.172", "O 0.262 -2.676 -1.311", "H 1.686 -0.126 1.763", "H 1.282 -0.795 4.046", "H -0.357 0.542 2.856", "H -0.726 -1.956 1.541", "H 1.728 2.469 -1.597", "H 2.417 1.896 -0.063", "H 3.149 1.355 -1.607", "H -2.652 -2.344 0.282", "H -0.568 -2.442 -0.816", "H -2.015 -0.929 0.040", "H -3.090 1.112 0.064", "H -0.016 -2.885 -2.216", "H 1.118 -1.515 -1.307"], "saddle 5": ["F -2.444 0.860 0.744", "Si -1.304 0.420 -0.393", "F -1.039 2.028 -0.787", "F -2.372 0.165 -1.631", "O -1.262 -1.188 0.189", "Si -0.908 -2.639 -0.489", "O 1.984 0.244 -0.332", "C 1.385 -0.020 -1.402", "C 2.140 -0.415 -2.635", "O 0.102 0.022 -1.521", "O 0.046 3.239 1.926", "O -0.479 -0.782 2.821", "O 0.078 0.801 1.093", "H -1.554 -2.806 -1.815", "H -1.408 -3.691 0.430", "H 0.558 -2.819 -0.653", "H 1.013 0.588 0.619", "H 1.921 0.309 -3.436", "H 3.219 -0.449 -2.444", "H 1.783 -1.399 -2.975", "H -0.207 3.840 1.206", "H -0.150 0.046 2.039", "H -0.994 -0.379 3.544", "H -1.109 -1.302 2.278", "H 0.919 3.550 2.217", "H 0.083 1.776 1.407"], "intermediate 4": ["F 1.592 0.061 -2.584", "Si 1.116 -0.333 -1.039", "F 2.680 -0.364 -0.449", "F 1.087 -1.970 -1.355", "O 0.576 -0.697 0.730", "Si 1.555 -0.565 2.111", "O -1.136 1.861 -0.270", "C 0.062 2.198 -0.235", "C 0.494 3.550 0.251", "O 1.031 1.417 -0.612", "O -2.199 -2.397 -1.438", "O -1.599 -1.873 1.191", "O -0.642 -0.263 -1.500", "H 2.589 -1.619 2.115", "H 2.148 0.784 2.148", "H 0.618 -0.761 3.238", "H -1.115 0.509 -1.034", "H 1.116 3.420 1.151", "H 1.122 4.030 -0.514", "H -0.373 4.180 0.483", "H -1.857 -3.218 -1.829", "H -1.962 -2.150 0.318", "H -2.256 -1.267 1.569", "H -0.349 -1.165 0.887", "H -3.088 -2.277 -1.811", "H -1.209 -1.090 -1.520"], "saddle 6": ["F 1.186 -0.351 1.337", "Si 1.655 -0.099 -0.224", "F 1.354 0.230 -1.819", "F 3.242 -0.427 -0.211", "O -1.300 0.530 -0.304", "Si -1.755 1.197 -1.753", "O 1.177 -1.770 -0.576", "C 0.113 -2.499 -0.395", "C 0.328 -3.971 -0.605", "O -0.992 -2.035 -0.082", "O 0.726 2.608 2.191", "O 1.658 1.580 0.117", "O -1.601 1.728 2.075", "H -0.939 2.413 -1.972", "H -3.188 1.585 -1.704", "H -1.553 0.226 -2.854", "H -1.264 -0.469 -0.200", "H 1.050 -4.336 0.143", "H 0.773 -4.138 -1.598", "H -0.615 -4.521 -0.514", "H 0.721 3.578 2.114", "H -0.281 2.268 2.205", "H 1.152 2.208 1.315", "H 1.685 2.170 -0.651", "H -1.556 1.235 1.211", "H -1.774 1.059 2.756"], "intermediate 5": ["F 2.360 0.327 1.999", "Si 1.221 -0.699 1.435", "F 0.989 0.353 0.097", "F 1.438 -1.679 2.805", "O 1.674 -1.913 0.392", "Si 2.349 -3.412 0.627", "O -2.063 1.981 -1.092", "C -1.270 2.902 -0.882", "C -1.576 4.331 -1.200", "O -0.071 2.716 -0.365", "O -1.921 -0.465 -0.312", "O -0.240 -1.770 -1.747", "O -0.407 -0.482 1.793", "H 1.413 -4.312 1.340", "H 2.621 -3.955 -0.723", "H 3.617 -3.298 1.384", "H -1.322 -1.006 -0.952", "H -2.618 4.439 -1.522", "H -0.900 4.669 -2.002", "H -1.378 4.958 -0.317", "H -1.936 0.503 -0.640", "H -1.421 -0.458 0.573", "H -0.503 -2.683 -1.944", "H 0.516 -1.845 -1.125", "H 0.152 1.764 -0.194", "H -0.726 -0.967 2.569"]}, "notes_on_the_results": {"doubts": ["For saddle 5: a further imaginary mode of 103i cm⁻¹ remained, though it was pushed along that mode and relaxed again."]}, "run_times": ["search by a learned potential (OrbMol-v2) plus a model of solvation (26 atoms): 669 s on 32 vCPUs (AMD EPYC).", "convergence of saddles, with the descents to their ends, by B3LYP-D4 in C-PCM water, in PySCF, 14 runs (26 atoms): 326 to 1,027 s each on 8 vCPUs (AMD EPYC, Intel Xeon).", "relaxation of the lowest candidates by B3LYP-D4 in C-PCM water, in PySCF, 9 runs (26 atoms): 52 to 570 s each on 8 vCPUs (AMD EPYC, Intel Xeon).", "vibrations by B3LYP-D4 in C-PCM water, in PySCF, 15 runs (17 to 26 atoms): 131 to 1,675 s each on 16 vCPUs (AMD EPYC, Intel Xeon).", "def2-TZVPD single points in PySCF, in four functionals in SMD water, and in ωB97M-V also in C-PCM and a vacuum, 15 runs (26 atoms): 447 to 927 s each on 8 vCPUs (AMD EPYC, Intel Xeon).", "search by a learned potential (OrbMol-v2) plus a model of solvation, 3 runs (6 to 9 atoms): 18 to 175 s each on 4 vCPUs (AMD EPYC).", "relaxation of the lowest candidates by B3LYP-D4 in C-PCM water, in PySCF, 5 runs (6 to 17 atoms): 17 to 272 s each on 4 vCPUs (AMD EPYC).", "vibrations by B3LYP-D4 in C-PCM water, in PySCF, 4 runs (6 to 11 atoms): 21 to 181 s each on 4 vCPUs (AMD EPYC).", "search by a learned potential (OrbMol-v2) plus a model of solvation, 3 runs (11 to 17 atoms): 22 to 685 s each on 16 vCPUs (AMD EPYC, Intel Xeon).", "def2-TZVPD single points in PySCF, in four functionals in SMD water, and in ωB97M-V also in C-PCM and a vacuum, 5 runs (6 to 17 atoms): 39 to 190 s each on 4 vCPUs (AMD EPYC)."]}